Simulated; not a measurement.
{"formula": "Sr3In2Ge", "space_group": "Cmcm", "property": "surface energy and work function", "of": {"face": "(0 2 1)", "termination": "Sr, with SrGe at 1.72 Å and In at 2.32 Å beneath it as cut"}, "method": {"name": "r²SCAN on a slab", "program": "dft", "known_error": "In our r²SCAN tests, work functions were 0.2 eV too low on average and up to 0.7 (37 faces of 16 crystals), and five elements' mean surface energies within 21% of measurement; compounds' are untested."}, "notes": ["The surface stress is rough: in our test on one face of a metal, it went from 0.8 to 1.9 N/m with the mesh and the thickness.", "The cut isn't flat, but goes round some atoms.", "The cut breaks 11.1 Sr–In (3.54 to 3.56 Å), 11.1 Sr–Sr (4.17 Å), 2.8 Sr–Ge (3.57 Å) and 1.4 In–In (2.99 Å) bonds per nm², for the two new faces together.", "The slab is bare and stoichiometric. A learned potential (PET-OMat) chose its cut and starting positions, from which r²SCAN relaxed it. A reconstruction may have been missed, and no other thickness was tried."], "values": {"surface_energy_J_per_m2": 0.7, "work_function_eV": 2.27, "tensile_surface_stress_averaged_over_directions_N_per_m": 0.3, "outer_atoms_move_out_from_slab_middle_A": {"Sr": -0.21}}, "structure": {"cell": {"a": 4.738, "b": 12.307, "c": 13.867}, "sites": [["Sr", "4c", 0, 0.1457, 0.25], ["Sr", "8f", 0, 0.137, 0.5949], ["In", "8f", 0, 0.4264, 0.586], ["Ge", "4c", 0, 0.4358, 0.25]], "relaxed_in": "r²SCAN", "starting_structure": "a calculated one, made by putting other elements into a structure from the Materials Project or the Crystallography Open Database and relaxing it with the learned potential PET-OMat", "slab": {"atoms": 24, "thickness_A": 11.2, "surface_cell": {"a": 4.74, "b": 15.35, "gamma": 81.1}}}, "ground_state": {"method": "r²SCAN", "program": "dft", "energy_above_hull_meV_per_atom": 18, "magnetic_order": "none"}, "notes_on_the_results": {"notes": ["Another cut of this face gives 0.64 J/m²."]}, "run_times": {"this_property": ["The learned potential PET-OMat, first guess at the structure, which DFT may not use (12 atoms): 12 s on 4 vCPUs (AMD EPYC).", "The learned potential PET-OMat, screening and relaxations of candidate slabs, 3 runs (at most 112 atoms): from 31 s (1 face) to 3.4 min (14 faces) on 16 vCPUs, summing to 4.8 min.", "r²SCAN relaxation in a fixed cell, 4 runs (cell with vacuum): from 23 s (12 atoms, 64 k-points, 4 steps) to 2.1 min (24 atoms, 24 k-points, 5 steps) on 16 vCPUs, summing to 4.2 min.", "r²SCAN single point, 6 runs: from 10 s (12 atoms, 144 k-points, cell with vacuum) to 1.9 min (24 atoms, 48 k-points, cell with vacuum) on 16 vCPUs, summing to 4.7 min.", "r²SCAN single point (12 atoms, 528 k-points): 85 s on 4 vCPUs (Intel Xeon 6975P-C).", "Together these used 3.8 vCPU-hours.", "These runs were for 4 cuts of its faces together."]}}